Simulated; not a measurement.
{"formula": "Rb2Ce2Se5", "space_group": "Cmce", "property": "relaxed structure and formation energy", "method": {"name": "r²SCAN+rVV10", "program": "dft", "known_error": "On compounds with a large volume per atom in our tests, it missed measured formation enthalpies by 0.06 eV per atom and volumes by 1.7% on average. Its competing phases and elements may have used any of our builds. Put on one zero, their energies agreed within 0.13 meV per atom in nine of ten, but about one magnetic run in fifty ended in another state."}, "notes": ["A learned potential took the relaxation's first steps, and DFT finished it. No distortion of lower symmetry was looked for, except any that an order of spins or orbitals brings, so the crystal may be unstable against one.", "The hull is built from a list of measured and predicted phases of these elements, in the same method. Most of those were relaxed by a learned potential and then loosely by DFT, which in a few left the potential's cell as it was.", "A label such as Se1 counts that element's sites, in the structure's order.", "The formation energy is relative to bcc Rb, fcc Ce and trigonal Se.", "Our list of phases has no other structure of this formula, so none was compared.", "r²SCAN leaves the 4f electron of trivalent Ce at the Fermi level, which can make an insulator a metal. A partly filled 4f shell has several states in r²SCAN, and a calculation can end in one that is up to 0.1 eV per atom above the lowest."], "caution": "Some of these results are doubtful; see the notes after them.", "structure": {"cell": {"a": 16.492, "b": 8.027, "c": 8.033}, "sites": [["Rb", "8d", 0.2062, 0, 0], ["Ce", "8f", 0, 0.1636, 0.3364], ["Se", "4a", 0, 0, 0], ["Se", "16g", 0.1107, 0.1444, 0.6443]], "relaxed_in": "r²SCAN+rVV10", "before_relaxation": {"source": "a calculated one from the Alexandria database", "space_group": "Cmce", "cell": {"a": 16.817, "b": 8.089, "c": 8.098}, "sites": [["Rb", "8d", 0.2053, 0, 0], ["Ce", "8f", 0, 0.1638, 0.3362], ["Se", "4a", 0, 0, 0], ["Se", "16g", 0.1091, 0.1434, 0.6434]]}}, "values": {"formation_energy_eV_per_atom": -1.759, "energy_above_hull_meV_per_atom": 50, "cohesive_energy_eV_per_atom": 4.41, "band_gap_eV": 0.51, "gap_is_direct": true, "least_direct_gap_eV": 0.51, "density_g_per_cm3": 5.28, "volume_Å3_per_atom": 29.54, "magnetic_order": "none", "dimensions_of_bonding": 3, "is_polar": false, "nearest_neighbours_Å": {"Ce–Se": 2.84, "Rb–Se": 3.4}, "neighbours": {"Rb": "7 Se (1 at 3.40, 2 at 3.44 and 4 at 3.46 Å)", "Ce": "8 Se (2 at 2.84, 2 at 3.00 and 4 at 3.08 Å) and 1 Ce at 3.72 Å", "Se1": "4 Ce at 3.00 Å and 2 Rb at 3.40 Å", "Se2": "3 Ce (1 at 2.84 and 2 at 3.08 Å) and 3 Rb (1 at 3.44 and 2 at 3.46 Å)"}, "lowest_mixture_of_other_formulas": [{"formula": "RbCeSe2", "space_group": "R-3m", "share_of_atoms": 0.635, "formation_energy_eV_per_atom": -2.017, "structure_is_from": "the Materials Project"}, {"formula": "RbCe2Se6", "space_group": "Immm", "share_of_atoms": 0.286, "formation_energy_eV_per_atom": -1.583, "structure_is_by_analogy": true}, {"formula": "Rb2Se3", "space_group": "Cmc2_1", "share_of_atoms": 0.079, "formation_energy_eV_per_atom": -0.967, "structure_is_from": "the Materials Project"}], "energy_above_that_mixture_meV_per_atom": 50}, "notes_on_the_results": {"notes": ["With a gap as narrow as this crystal's, r²SCAN+rVV10 can put the wrong valley lowest, as it does in Ge.", "Through its 8 Se, Ce shares faces with 5 Ce, and corners with 2 Ce. That count leaves out Rb.", "The relaxed crystal is itself among the listed phases, one from Alexandria.", "No moments survive from a start with parallel spins.", "The band gap is direct, at Γ. The conduction bands are as low at the zone-boundary point k = (1, 0, 0), to within 0.01 eV. Here k is in the reciprocal axes of the conventional cell.", "At its size, the gap in r²SCAN+rVV10 is typically 20 to 40% too narrow, by our tests, and can be under half the real one.", "Its Ce comes out tetravalent, with no moment, which is doubtful in a compound without N, O, F or Cl: in our tests Ce was trivalent in all 30 such compounds that had a gap and a measured structure, though most of their formulas ask for that. So the real crystal, if it exists, may have moments on Ce, and then a narrower gap or none, whatever the method's usual error."]}, "run_times": {"relaxation_and_ground_state": ["The learned potential PET-MAD, first guess at the structure, which DFT may not use (18 atoms): 16 s on 4 vCPUs (AMD EPYC).", "r²SCAN+rVV10 single point (18 atoms, 3×3×3 k-mesh, spin-polarised): 35 s on 4 vCPUs (Intel Xeon).", "r²SCAN+rVV10 single point, 2 runs (18 atoms): 12 s (90 k-points) and 32 s (192 k-points) on 16 vCPUs (Intel Xeon).", "r²SCAN+rVV10 relaxation (18 atoms, 36 k-points, 4 steps): 15 s on 16 vCPUs (Intel Xeon).", "r²SCAN+rVV10 single point with band energies, 2 runs (18 atoms, 48 k-points): 17 s (bands at 8 k-points) and 56 s (bands at 77 k-points) on 16 vCPUs (Intel Xeon).", "Together these used 39 vCPU-minutes."]}}